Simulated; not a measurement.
{"material": "amorphous La₂Hf₂O₇", "defect": "H in place of O", "method": "These results are calculated by density functional theory, in the hybrid HSE06 unless a key names another functional. The film is modelled by 6 periodic cells, with no surface, which were chosen from 8 for a low energy and a wide gap. First the learned potential PET-MAD-S 1.6 quenched them from the melt at about 80 K/ps, with springs to keep hot anions from pairing. r²SCAN then aged each by keeping whichever of over 100 local disturbances lowered it, and r²SCAN+rVV10 relaxed it to zero stress. Plain r²SCAN then relaxed its atoms once more. Each site is a random O atom of a cell. The film only relaxes about the defect, and isn't melted or annealed with it, so an impurity that was there during growth may be bonded otherwise. Our plane-wave PAW DFT code relaxed each charge at fixed volume and spin, first in r²SCAN (500 eV) from distorted starts and from the neighbouring charges' structures, and then in HSE06 (450 eV) from the best of those, at Γ. Spin–orbit coupling and zero-point motion are left out. Charged cells have Kumagai and Oba's correction, and vertical levels that of Gake et al., both in our own code, with the film's dielectric constants from perturbation theory in r²SCAN, at Γ in one to three of its cells.", "known_error": "In our tests, mostly on vacancies, H and main-group guests in oxides and nitrides, a site's thermodynamic level in HSE06 moved by 0.05 eV in VASP at the same structures (root mean square), by 0.2 in a cell four times as large, and by 0.2 with 60% more starts, which moved a mean of six sites by 0.1. Most hardly moved, and a few by 1 eV or more. Those starts moved HSE06's vertical levels by 0.4 eV, and formation energies in both HSE06 and r²SCAN by 0.2, apart from two sites in Si₃N₄. Where we compared them, HSE06's gaps of such cells lay from about 1.5 eV under measured ones (SiO₂ and AlN) to about 1 over (Nb₂O₅), so whether a level near an edge is in a real film's gap isn't settled.", "check_against_measurements": "In HSE06, eleven vertical levels in amorphous oxides were 0.9 eV from measured absorption, photoemission and detrapping energies (root mean square), which misses our bar of 0.6, though an absorption also has the attraction that these leave out. The error in a change was 1.2 eV, against 2.1 for predicting none. HSE06's thermodynamic levels in two silicate glasses failed against redox potentials in melts: under 80% of pairs were in order, and changes were worse than predicting none. A melt compensates each charge and these cells don't, and the errors follow the defect's charge, by about 1 eV for each unit.", "definitions": "A level is the Fermi level at which two relaxed charges are equal in energy, whatever barrier lies between them. A vertical level keeps the atoms of its first charge, and has no attraction between electron and hole. Each method's edges are its own highest filled and lowest empty levels of the same cell with nothing added. They can be tail states, and they and the film's own traps can lie on the miscoordinated atoms that a fast quench leaves. U is the level at which a charge gains an electron less that at which it loses one. It is given only at sites where every carrier is on or beside the defect, so its mean needn't be the difference of the mean levels. A carrier counts as spread if under about half of it lies in a sphere of 15 atoms' volume. So small a cell can't hold a shallow, hydrogen-like state. A state with no unpaired electron is spin-restricted. Each method has its own state of each charge, which is the lowest that it found, except that one with a spread carrier has to be 0.7 eV lower to count, and one with a carrier trapped elsewhere 0.5 eV. Charges that weren't tried can be lower, as the film itself can trap further carriers. A bond is any contact within 0.45 Å of the covalent radii's sum that no third atom bridges at over 80°. Formation energies have the Fermi level at the method's own valence edge, and exchange atoms with H₂ molecules and O₂ molecules. They leave out what the glass itself gained, where undoing the defect shows a gain. An atom's spin or share is that in its Voronoi cell.", "charges_tried": ["+1", "0", "−1"], "site": "3 of 6", "place_angstrom": [7.43, 9.58, 9.54], "bonds_of_the_O_that_was_there_in_r2scan": "Hf at 2.09, La at 2.33, La at 2.38, La at 2.55 Å", "the_host_cells_atoms_by_number_of_bonds_in_r2scan": {"Hf": {"5": 3, "6": 16, "7": 1}, "La": {"5": 1, "6": 3, "7": 7, "8": 8, "9": 1}, "O": {"3": 20, "4": 47, "5": 3}}, "structure_before_relaxing_made_from_the_r2scan_host": {"lattice_angstrom": [[11.878, 0.213, 0.035], [0.215, 11.761, 0.107], [0.031, 0.102, 11.601]], "positions_angstrom": {"Hf1": [8.32, 0.22, 1.72], "Hf2": [8.9, 5.42, 9.93], "Hf3": [9.6, 3.2, 1.26], "Hf4": [8.86, 8.99, 3.37], "Hf5": [3.09, 10.81, 6.84], "Hf6": [11.25, 7.83, 5.2], "Hf7": [8.63, 0.11, 5.78], "Hf8": [8.34, 3.37, 7.38], "Hf9": [8.2, 1.29, 10.08], "Hf10": [3.01, 11.13, 1.53], "Hf11": [10.87, 5.51, 7.36], "Hf12": [6.69, 7.65, 9.82], "Hf13": [4.72, 1.98, 1.8], "Hf14": [6.96, 2.97, 3.93], "Hf15": [0.87, 2.73, 1.65], "Hf16": [2.46, 3.64, 7.59], "Hf17": [12.36, 8.85, 8.2], "Hf18": [5.81, 8.55, 2.03], "Hf19": [3.46, 4.99, 1.31], "Hf20": [4.3, 4.86, 4.51], "La21": [11.92, 11.23, 11.11], "La22": [5.7, 1.19, 7.35], "La23": [5.98, 11.13, 4.28], "La24": [7.05, 5.65, 1.49], "La25": [11.6, 6.52, 1.8], "La26": [3.09, 8.28, 11.35], "La27": [5.18, 4.05, 9.68], "La28": [0.02, 12.08, 7.2], "La29": [9.1, 9.24, 11.42], "La30": [11.3, 2.83, 9.51], "La31": [7.27, 6.34, 5.54], "La32": [2.79, 1.07, 9.82], "La33": [2.66, 8.25, 4.17], "La34": [1.42, 5.57, 10.1], "La35": [-1.32, 3.19, 4.52], "La36": [8.71, 8.99, 7.62], "La37": [4.11, 7.35, 7.68], "La38": [5.72, 10.82, 10.55], "La39": [2.62, 1.7, 4.64], "La40": [11.44, -0.19, 3.33], "O41": [7.03, 1.4, 5.2], "O42": [1.76, 3.27, 9.64], "O43": [10.84, 7.6, 7.4], "O44": [2.39, 10.52, -0.37], "O45": [8.33, 1.93, 0.34], "O46": [7.36, 10.03, 2.22], "O47": [9.73, 1.57, 2.54], "O48": [10.02, 0.65, 9.77], "O49": [0.94, 5.0, 7.61], "O50": [10.21, 10.87, 1.39], "O51": [0.65, 0.71, 9.46], "O52": [1.02, 7.27, 0.22], "O53": [3.57, 5.73, 11.05], "O54": [6.6, 7.38, 7.77], "O55": [8.24, 3.83, 5.38], "O56": [6.61, 1.35, 2.47], "O57": [8.28, 1.33, 7.6], "O58": [9.63, 7.95, 1.83], "O59": [4.84, 8.41, 9.79], "O60": [9.13, 5.0, 0.32], "O61": [3.68, 9.11, 6.22], "O62": [1.93, 9.9, 2.62], "O63": [4.82, 9.22, 3.61], "O64": [3.64, 5.18, 8.39], "O65": [3.09, 3.83, 5.69], "O66": [1.45, 10.37, 8.0], "O67": [6.83, 5.65, 10.36], "O68": [10.8, 9.4, 4.0], "O69": [8.7, 3.3, 9.53], "O70": [5.19, 3.88, 1.0], "O71": [4.59, 9.8, 0.91], "O72": [10.36, 1.11, 5.24], "O73": [10.9, 5.29, 9.55], "O74": [10.77, 5.75, 5.37], "O75": [11.31, 2.68, 0.22], "O76": [8.23, 3.85, 2.61], "O77": [10.13, 10.65, 6.89], "O78": [1.21, 0.68, 1.27], "O79": [7.32, 10.61, 6.35], "O80": [3.87, 0.41, 2.86], "O81": [4.89, 2.86, 3.86], "O82": [4.78, 6.4, 5.62], "O83": [0.61, 7.05, 3.71], "O84": [8.97, 8.03, 5.23], "O85": [11.13, 9.45, 9.7], "O86": [3.12, 5.68, 3.22], "O87": [3.99, 2.48, 8.36], "O88": [1.44, 4.62, 0.89], "O89": [6.41, 3.6, 7.66], "O90": [7.94, 11.42, 11.49], "O91": [1.64, 11.42, 5.45], "O92": [8.78, 5.41, 7.77], "O93": [8.81, 7.41, 9.81], "O94": [6.26, 4.95, 3.9], "O95": [1.96, 7.69, 9.03], "O96": [2.93, 2.95, 2.04], "O97": [4.73, 6.87, 1.54], "O98": [4.23, 11.32, 8.5], "O99": [11.12, 4.16, 2.37], "O100": [0.59, 2.06, 3.55], "O101": [10.52, 3.43, 7.15], "O102": [0.98, 8.34, 6.09], "O103": [6.22, 1.19, 9.64], "O104": [4.39, 12.73, 11.95], "O105": [6.98, 8.09, 11.87], "O106": [1.58, 1.91, 6.97], "O107": [7.24, 7.52, 3.21], "O108": [8.74, 11.14, 3.92], "O109": [4.19, 0.26, 5.72], "H110": [7.43, 9.58, 9.54]}}, "gap_in_hse06_ev": 5.34, "gap_in_r2scan_ev": 4.25, "levels": [{"charges": "+1/0", "above_valence_edge_in_hse06_ev": 4.64, "below_conduction_edge_in_hse06_ev": 0.71, "above_valence_edge_in_r2scan_ev": 3.78}, {"charges": "0/−1", "above_valence_edge_in_hse06_ev": 4.83, "below_conduction_edge_in_hse06_ev": 0.51, "above_valence_edge_in_r2scan_ev": 4.02}], "vertical_levels": [{"from_charge": "0", "to_charge": "+1", "above_valence_edge_in_hse06_ev": 3.49, "below_conduction_edge_in_hse06_ev": 1.85}, {"from_charge": "−1", "to_charge": "0", "above_valence_edge_in_hse06_ev": 4.16, "below_conduction_edge_in_hse06_ev": 1.18}], "u_by_charge_in_hse06_ev": {"0": 0.19}, "states_in_hse06": [{"charge": "+1", "unpaired_electrons": 0, "lowest_of_the_charges_tried_at_fermi_levels": "below 4.64 eV", "formation_energy_in_hse06_ev": 0.91, "formation_energy_in_r2scan_ev": 1.88, "correction_included_in_hse06_ev": 0.04, "bonds_of_the_added_H": "Hf at 2.10, La at 2.40, La at 2.41, La at 2.73 Å", "unpaired_electrons_tried_in_either_method": [0], "starts": {"HSE06": 1, "r²SCAN": 7}, "largest_force_ev_per_angstrom": 0.008, "relaxed_positions_of_atoms_that_moved_over_0.15_angstrom": {"O97": [4.87, 6.83, 1.47], "O105": [6.94, 8.41, 11.71]}}, {"charge": "0", "unpaired_electrons": 1, "carriers": "on or beside the defect", "lowest_of_the_charges_tried_at_fermi_levels": "above 4.64 eV and below 4.83 eV", "formation_energy_in_hse06_ev": 5.55, "formation_energy_in_r2scan_ev": 5.66, "bonds_of_the_added_H": "Hf at 2.03, La at 2.36, La at 2.46, La at 2.56 Å", "atoms_with_most_spin": [{"atom": "Hf9", "spin": 0.2, "from_the_added_atom_angstrom": 3.7, "bonds": "O at 1.97, O at 2.06, O at 2.08, O at 2.16, O at 2.21, O at 2.41 Å"}, {"atom": "H110", "spin": 0.17}, {"atom": "La38", "spin": 0.13, "from_the_added_atom_angstrom": 2.4, "bonds": "H at 2.36, O at 2.38, O at 2.46, O at 2.52, O at 2.56, O at 2.64, O at 2.69 Å"}], "other_minima": [{"uncorrected_energy_over_this_in_hse06_ev": -0.31, "unpaired_electrons": 1, "carriers": "some trapped elsewhere in the film"}], "unpaired_electrons_tried_in_either_method": [1], "starts": {"HSE06": 2, "r²SCAN": 10}, "largest_force_ev_per_angstrom": 0.006, "relaxed_positions_of_atoms_that_moved_over_0.15_angstrom": {"La27": [5.24, 3.93, 9.6], "O87": [3.92, 2.42, 8.24], "O91": [1.74, 11.43, 5.58], "O103": [6.13, 1.51, 9.77], "O106": [1.34, 2.11, 6.82], "H110": [7.36, 9.46, 9.63]}}, {"charge": "−1", "unpaired_electrons": 0, "carriers": "on or beside the defect", "lowest_of_the_charges_tried_at_fermi_levels": "above 4.83 eV", "formation_energy_in_hse06_ev": 10.38, "formation_energy_in_r2scan_ev": 9.68, "correction_included_in_hse06_ev": 0.09, "bonds_of_the_added_H": "Hf at 2.02, La at 2.32, La at 2.44, La at 2.48 Å", "other_minima": [{"uncorrected_energy_over_this_in_hse06_ev": -0.37, "unpaired_electrons": 0, "carriers": "some trapped elsewhere in the film"}, {"uncorrected_energy_over_this_in_hse06_ev": -0.29, "unpaired_electrons": 2, "carriers": "some trapped elsewhere in the film"}], "unpaired_electrons_tried_in_either_method": [0, 2], "starts": {"HSE06": 3, "r²SCAN": 15}, "largest_force_ev_per_angstrom": 0.037, "relaxed_positions_of_atoms_that_moved_over_0.15_angstrom": {"Hf9": [8.17, 1.16, 9.93], "La22": [5.78, 1.05, 7.42], "La27": [5.28, 3.89, 9.57], "O87": [3.93, 2.4, 8.22], "O103": [6.12, 1.58, 9.8], "O106": [1.36, 2.1, 6.82], "H110": [7.35, 9.44, 9.73]}}]}